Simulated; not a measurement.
{"formula": "RbNa2CuS2", "space_group": "I4/mmm", "property": "band gap", "method": {"name": "HSE06, without phonons or spin–orbit coupling, but for the values that name the coupling", "program": "dft", "known_error": "In our tests on 80 compounds of Cu or Ag, HSE06 missed the measured gap by 0.35 eV on average, and was usually too narrow."}, "notes": ["Coordinates of k are in the reciprocal axes of the conventional cell."], "values": {"band_gap_eV": 3.13, "gap_type": "indirect", "valence_top_at": "zone-boundary point k = (0, 0, 1)", "conduction_bottom_at": "Γ", "least_direct_gap_eV": 3.61, "least_direct_gap_at": "Γ", "band_gap_with_spin_orbit_eV": 3.09}, "structure": {"cell": {"a": 4.798, "c": 13.795}, "sites": [["Rb", "2a", 0, 0, 0], ["Na", "4d", 0, 0.5, 0.25], ["Cu", "2b", 0, 0, 0.5], ["S", "4e", 0, 0, 0.3481]], "relaxed_in": "r²SCAN+rVV10", "starting_structure": "a calculated one, made by putting other elements into a structure from the Materials Project or the Crystallography Open Database and relaxing it with the learned potential PET-OMat"}, "ground_state": {"method": "r²SCAN+rVV10", "program": "dft", "energy_above_hull_meV_per_atom": 29, "band_gap_eV": 2.35, "magnetic_order": "none"}, "notes_on_the_results": {"notes": ["The gap with spin–orbit coupling is HSE06's, less the 0.04 eV that the coupling takes from the gap in r²SCAN on this structure.", "The remaining notes are on the crystal's structure and ground state.", "The crystal's relaxation began in space group I4mm with 6 atoms in the primitive cell, and ended within 0.03 Å of the higher symmetry of space group I4/mmm."]}, "run_times": {"this_property": ["HSE06 single point with band energies (6 atoms, 75 k-points, bands at 5 k-points): 8 s on 16 vCPUs (AMD EPYC).", "r²SCAN single point, 2 runs (6 atoms): 5 s (75 k-points) and 11 s (243 k-points) on 4 vCPUs.", "r²SCAN single point with band energies, 2 runs (6 atoms, 75 k-points): 3 s (bands at 13 k-points) and 9 s (bands at 55 k-points) on 4 vCPUs (AMD EPYC).", "r²SCAN+SOC single point with band energies (6 atoms, 75 k-points, with a search for the band edges over many further k-points): 10 s on 16 vCPUs (Intel Xeon).", "Together these used 6.7 vCPU-minutes.", "Of these, the runs added for a study of the band edges with spin–orbit coupling (methods run: r²SCAN, r²SCAN+SOC) used 4.5 vCPU-minutes.", "A calculation may also rest on runs that weren't added for it."]}}